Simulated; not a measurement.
{"formula": "CuPdSe", "space_group": "C2/m", "property": "band gap", "method": {"name": "HSE06, without phonons or spin–orbit coupling", "program": "dft", "known_error": "In our tests HSE06 closed several narrow gaps, of up to 0.3 eV, and an optical one of 0.75 eV. A zero can also be false where the real crystal has a lower symmetry."}, "notes": ["The calculation keeps the crystal's symmetry, so it could miss a gap that needs orbitals or charges to order, or atoms to pair."], "structure": {"cell": {"a": 7.227, "b": 5.063, "c": 5.671, "beta": 106.81}, "sites": [["Cu", "4e", 0.25, 0.25, 0], ["Pd", "4i", 0.0593, 0, 0.2717], ["Se", "4i", 0.3289, 0, 0.6869]], "relaxed_in": "r²SCAN", "starting_structure": "a calculated one from the Alexandria database"}, "values": {"band_gap_eV": 0.0}, "ground_state": {"method": "r²SCAN", "program": "dft", "energy_above_hull_meV_per_atom": 107, "band_gap_eV": 0.0, "magnetic_order": "none"}, "run_times": {"this_property": ["HSE06 single point with band energies (6 atoms, 144 k-points, bands at 10 k-points): 24 s on 16 vCPUs (Intel Xeon).", "HSE06 single point (6 atoms, 144 k-points): 9 s on 16 vCPUs (AMD EPYC).", "Together these used 8.8 vCPU-minutes."]}}